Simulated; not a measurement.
{"property": "capture of carriers at a defect's level", "host": "monoclinic HfO₂", "formula": "HfO2", "space_group": "P2_1/c", "defect": "a vacancy of O next to a vacancy of O", "symbol": "v_O–v_O", "level": "(-2/-3)", "lies_on": "site 1 of O's 2 kinds (4 Hf at a mean 2.20 Å in the crystal) and site 1 of O's 2 kinds (4 Hf at a mean 2.20 Å in the crystal)", "series": ["Capture at the levels of v_O–v_O in monoclinic HfO₂", "Capture at the (-2/-3) level of v_O in monoclinic HfO₂, alone and with a neighbouring defect"], "method": "Every value is calculated by DFT, and not measured, in our plane-wave PAW DFT code. Each is under its method's name: the screened hybrid HSE06; DD-r²SCAN, which is r²SCAN with a share of 1/ε∞ = 0.22 of unscreened exact exchange; the middle-range hybrid HISS; or plain r²SCAN, whose gap is too narrow. The cell has 144 sites, on r²SCAN's lattice, with one mean-value k-point and smooth cutoffs centred on 510 eV (HSE06 and HISS) and 540 eV (DD-r²SCAN and r²SCAN). Each charge's start came from a search of many sites, shapes and spins in r²SCAN and HSE06, on an earlier build. HSE06 relaxed those starts. To find two states that a downhill path joins, one charge's structure is then given the other charge and relaxed. Each method relaxed both states at those spins, and followed each along the line through the minima, with closed shells kept unpolarised. Lower electronic states were searched for at both minima's structures, and not at the other points. The points take a looser SCF tolerance than the default, which moved a test's energy by under 0.2 meV. Where the carrier leaves its orbital on the defect, the difference of the two curves is extended as a straight line. Levels have Kumagai and Oba's correction (Phys. Rev. B 89, 195205), and count from that method's own band edges. The ions beyond the cell are added, as a second vibration that a point charge displaces, to the relaxation energies, Huang–Rhys factors, light, barriers and cross-sections. Cross-sections follow Alkauskas, Yan and Van de Walle (Phys. Rev. B 90, 075202), on each method's anharmonic curves. All take HSE06's electron–phonon coupling with the bands within 26 meV of the edge, uncorrected for the cell's charge, and a point charge's Sommerfeld factor at HSE06's harmonic mean mass. That analysis is by our own code. There is no spin–orbit coupling, dispersion term, vibrational entropy or narrowing of the gap by vibrations.", "lab_check": {"result": "This kind missed most of the marks that were set before it was compared with measurements. Only its levels passed. The figures are HSE06's, mostly for Si, Ge and GaN, and no gate oxide or silicon nitride was checked.", "levels": "Passed in HSE06 and DD-r²SCAN, and missed in the other two. 55 of 57 were found, and missed by 0.13 eV on average (10% of the gap), and by up to 0.67. DD-r²SCAN's missed by 0.13, HISS's by 0.18 and r²SCAN's by 0.28. Differences within a host missed by 0.14 eV, which is 90% of their mean size, though those over 0.2 eV had the right sign in 93% of pairs. The only three in oxides (Ga₂O₃ and ZnO) were all about 0.4 eV too shallow (34 to 71% of their depth). HSE06's gaps of GaN and AlN are 8% too narrow, and the other hybrids' 5 to 16% too wide. Oxides' gaps may be further off.", "relaxation_energies": "Missed. 20 were too large by 0.17 eV on average (53% of the measured mean), as an offset and not a factor, and the other hybrids' were larger still. In GaN about 0.07 eV of that comes from how the measured ones are defined. Changes within a host were good to 28%, and those over 0.1 eV had the right sign in 96% of pairs. Ten phonon energies were 37% too low, largely as they leave out the ions beyond the cell.", "light": "Missed. All 16 energies were too low, by 0.45 eV on average (17%; DD-r²SCAN's missed by 12% and HISS's by 11%) and by up to 1.3 in ZnO, though changes over 0.2 eV within a host all had the right sign. Ten widths in GaN were within 11% on average, but their order was unreliable.", "cross_sections": "Missed badly. 30 of 44 got a value. The 16 that release under three times their relaxation energy were off by a median factor of 10, and by up to 10⁵. The other 14 were off by a median factor of about 6,000, and by up to 10¹⁰ or more, nearly all too low, as were all 7 at attractive centres.", "barriers": "Missed. The cross-sections' own had a value for only 11, which missed by 0.02 eV on average, or as much as their size. Of the 16 classical barriers on the curves, 8 were under 0.1 eV, and the rest were 0.12 to 2.3 eV. So a high barrier or a small cross-section here doesn't show that the real capture is slow."}, "known_error": "A random sample, of 69 levels of 25 defects, was repeated in HSE06 in a cell about twice as large, at one k-point. In gaps over 2 eV the levels moved by 0.3% of the gap on average, the relaxation energies by 1.5% of their mean and the barriers by 5% of theirs. In narrower gaps those were 1.3%, 7% and 27%, the last mostly in a few cases. Cross-sections typically moved under twofold, but at worst by over 10⁵ (in Ge). By the later, fuller set of those repeats, about one in nine distances between the minima, and one in seven Huang–Rhys factors, moved by 10% or more. Searching 26 crossings in all coordinates changed their barriers by about 20% of their mean, and lowered 5 by over 0.1 eV. In a small cell, VASP's HSE06 repeated 172 sums of the two relaxation energies to 0.3% of their mean in the wider gaps, and to 0.5% in the narrower. In one more it ended in another electronic state, and was 55% higher. A barrier that rests on an extended curve is rough. Searching 61 defects again, with three times the random moves, found a lower state at 7 of their 183 stable charges (4%).", "definitions": "Q is the mass-weighted distance along the straight line from the higher charge's minimum (x = 0) to the lower's (x = 1). A charge's relaxation energy is its energy at the other's structure above its own minimum. Its phonon energy is from the cell's curvature along Q about that minimum, and its Huang–Rhys factor counts the phonons in its relaxation. A barrier on the curves is the least classical energy at which the two states meet, with the carrier at its band's edge. Tunnelling or a crossing off the line can make a real activation energy far lower, and a repulsive centre's field adds to it. Marcus's is (released − λ)²/4λ, for the mean relaxation energy λ, where the two are within twofold. A capture is inverted if it releases more than the final charge's relaxation energy. Light's energies are vertical ones, between the level and that band's edge. They're given where they lie in the gap and both charges keep the carrier on the defect, and don't show that it glows. A width is at half height, for a Gaussian. It takes one vibration along the line for all those in the cell, and so is narrower than they would give wherever soft and stiff ones both take part. A cross-section is for direct capture by many phonons alone, into one final structure, and is the coefficient over √(3kT/m), with the density-of-states mass. It leaves out capture through excited or hydrogen-like states, other vibrations, Auger capture and light, so a real one can be far larger. The carrier is taken to be in its band, though many oxides trap holes by themselves. A host's atom between the sites, with an empty site beside it, has sometimes just swung aside by about 1 Å, with its bonds whole. A small v is a vacancy.", "notes_with_values_in_HSE06_unless_they_name_another_method": ["In this host HSE06 traps a hole with no defect, about 0.11 eV from its band's edge. So a defect binds one only by as much as its level is deeper than that.", "Some of these results are doubtful; see the notes after them."], "band_gap_eV": {"HSE06": 5.72, "DD-r²SCAN": 6.58, "HISS": 6.58, "r²SCAN": 4.59}, "level_above_valence_band_eV": {"HSE06": 5.64, "DD-r²SCAN": 6.12, "HISS": 6.37, "r²SCAN": 4.77}, "distance_between_the_minima_u½Å": {"HSE06": 1.61, "DD-r²SCAN": 1.72, "HISS": 1.73, "r²SCAN": 1.34}, "longest_move_of_an_atom_Å": {"HSE06": 0.05, "DD-r²SCAN": 0.06, "HISS": 0.06, "r²SCAN": 0.04}, "part_of_each_relaxation_energy_from_ions_beyond_the_cell_eV": 0.28, "states": [{"charge": -2, "net_spin_μB": 0, "structure_in_HSE06": "A 4-fold site of O is empty. A 4-fold site of O is empty. The two empty sites are 2.57 Å apart.", "relaxation_energy_eV": {"HSE06": 0.55, "DD-r²SCAN": 0.59, "HISS": 0.61, "r²SCAN": 0.47}, "phonon_energy_meV": {"HSE06": 29, "DD-r²SCAN": 29, "HISS": 30, "r²SCAN": 29}, "Huang_Rhys_factor": {"HSE06": 13.0, "DD-r²SCAN": 14.0, "HISS": 14.0, "r²SCAN": 9.8}}, {"charge": -3, "net_spin_μB": 1, "structure_in_HSE06": "A 4-fold site of O is empty. A 4-fold site of O is empty. The two empty sites are 2.57 Å apart.", "relaxation_energy_eV": {"HSE06": 0.51, "DD-r²SCAN": 0.55, "HISS": 0.57, "r²SCAN": 0.42}, "phonon_energy_meV": {"HSE06": 28, "DD-r²SCAN": 28, "HISS": 29, "r²SCAN": 26}, "Huang_Rhys_factor": {"HSE06": 11.0, "DD-r²SCAN": 13.0, "HISS": 13.0, "r²SCAN": 8.5}}], "electron_capture": {"reaction": "v_O–v_O(-2) + e⁻ → v_O–v_O(-3)", "centre": "repulsive", "energy_released_eV": {"HSE06": 0.08, "DD-r²SCAN": 0.46, "HISS": 0.2, "r²SCAN": -0.19}, "barrier_on_the_curves_eV": {"HSE06": 0.09, "DD-r²SCAN": 0.0, "HISS": 0.06}, "Marcus's_barrier_eV": {"HSE06": 0.09, "DD-r²SCAN": 0.01, "HISS": 0.06, "r²SCAN": 0.22}, "absorbed_light_that_frees_the_carrier_eV": {"HSE06": 0.64, "DD-r²SCAN": 1.05, "HISS": 0.81, "r²SCAN": 0.28}, "direct_multiphonon_cross_section_at_300_K_cm²": {"HSE06": 3.1e-19, "DD-r²SCAN": 1.2e-17, "HISS": 1.3e-18, "r²SCAN": 3.9e-22}, "its_range_among_the_hybrids_in_decades": 1.6, "in_HSE06": {"coupling_eV_per_u½Å": 0.091, "coupling_taken_at": "v_O–v_O(-3)", "Sommerfeld_factor_at_300_K": 0.00016, "coefficient_at_300_K_cm³_per_s": 2.9e-12, "cross_section_cm²": {"150 K": 8.5e-21, "450 K": 2e-18}, "its_activation_energy_near_300_K_eV": 0.13}}, "hole_capture": {"reaction": "v_O–v_O(-3) + h⁺ → v_O–v_O(-2)", "centre": "attractive", "energy_released_eV": {"HSE06": 5.64, "DD-r²SCAN": 6.12, "HISS": 6.37, "r²SCAN": 4.77}, "barrier_on_the_curves_eV": {"HSE06": "over 2.5", "DD-r²SCAN": "over 2.5", "HISS": "over 2.5", "r²SCAN": "over 2.5"}, "Marcus's_barrier_eV": {"HSE06": "over 2.5", "DD-r²SCAN": "over 2.5", "HISS": "over 2.5", "r²SCAN": "over 2.5"}, "emitted_light_eV": {"HSE06": 5.08, "DD-r²SCAN": 5.53, "HISS": 5.77, "r²SCAN": 4.3}, "its_width_at_0_K_eV": {"HSE06": 0.42, "DD-r²SCAN": 0.43, "HISS": 0.43, "r²SCAN": 0.41}, "doubts_on_the_cross_section": "In HSE06 the capture releases over three times its relaxation energy, where one vibration gives far too little, and other routes usually take over. An attractive centre often captures much faster through its hydrogen-like states.", "direct_multiphonon_cross_section_at_300_K_cm²": {"HSE06": "under 1e-24", "DD-r²SCAN": "under 1e-24", "HISS": "under 1e-24", "r²SCAN": "under 1e-24"}, "in_HSE06": {"coupling_eV_per_u½Å": 0.01, "coupling_taken_at": "v_O–v_O(-2)", "Sommerfeld_factor_at_300_K": 45.0}}, "agreement_between_methods": {"the_level_lies": {"in the gap's upper half": "HSE06, DD-r²SCAN and HISS", "outside the gap": "r²SCAN"}, "the_lower_barrier_on_the_curves_is": {"the electron's": "HSE06, DD-r²SCAN, HISS and r²SCAN"}, "the_electron's_capture_is": {"not inverted": "HSE06, DD-r²SCAN, HISS and r²SCAN"}, "the_hole's_capture_is": {"inverted": "HSE06, DD-r²SCAN, HISS and r²SCAN"}, "range_of_λ_among_the_hybrids_as_percent_of_its_mean": 10}, "atoms_in_HSE06": {"orbital_that_takes_the_carrier": "By Löwdin's projections at x = 0.5 and one k-point, which can make like atoms differ, it has 15% on Hf1 (mostly d), 15% on Hf2 (mostly d), 14% on Hf3 (mostly d), 14% on Hf4 (mostly d), 7% on Hf6 (mostly d) and 7% on Hf5 (mostly d), and 7% on the half of the atoms that is furthest from the defect.", "bonds_and_near_distances_that_change_most_Å_from_-2_to_-3": ["Hf5–Hf4 3.438 → 3.359", "Hf3–Hf6 3.439 → 3.359", "Hf1–Hf2 3.161 → 3.088", "Hf2–O9 2.331 → 2.385", "Hf1–O10 2.331 → 2.385", "Hf6–O14 2.071 → 2.109", "Hf5–O13 2.071 → 2.109", "Hf4–O12 2.129 → 2.165", "Hf3–O11 2.129 → 2.165"], "shortest_distances_between_a_vacancy's_neighbours_Å": ["Hf–Hf 3.16 → 3.09 (3.56 in the perfect crystal)", "Hf–Hf 3.23 → 3.17 (3.44 in the perfect crystal)", "Hf–Hf 3.23 → 3.17 (3.44 in the perfect crystal)", "Hf–Hf 3.24 → 3.19 (3.41 in the perfect crystal)", "Hf–Hf 3.24 → 3.19 (3.41 in the perfect crystal)", "Hf–Hf 3.37 → 3.35 (3.44 in the perfect crystal)"], "columns": "atom | place at x = 0, in Å from the defect's middle | move to x = 1, in Å | moments at x = 0 and 1, in μB | Bader charges likewise", "nearest_atoms": ["Hf1 | 0.80 0.16 1.35 | -0.02 -0.02 -0.03 | 0.00 0.13 | 1.88 1.75", "Hf2 | -0.80 -0.16 -1.35 | 0.02 0.02 0.03 | 0.00 0.13 | 1.88 1.75", "Hf3 | 1.31 2.27 -1.05 | -0.04 -0.02 0.04 | 0.00 0.15 | 1.96 1.94", "Hf4 | -1.31 -2.27 1.05 | 0.04 0.02 -0.04 | 0.00 0.15 | 1.96 1.94", "Hf5 | 1.33 -2.77 -1.09 | -0.02 0.02 0.02 | 0.00 0.07 | 2.54 2.42", "Hf6 | -1.33 2.77 1.09 | 0.02 -0.02 -0.02 | 0.00 0.07 | 2.54 2.42", "O1 | -2.03 -1.75 -0.84 | -0.01 0.01 0.00 | 0.00 0.01 | -1.38 -1.38", "O2 | 2.03 1.75 0.84 | 0.01 -0.01 0.00 | 0.00 0.01 | -1.38 -1.38", "O3 | -0.19 -1.34 2.69 | 0.00 0.00 0.01 | 0.00 0.01 | -1.42 -1.42", "O4 | 0.19 1.34 -2.69 | 0.00 0.00 -0.01 | 0.00 0.01 | -1.42 -1.42", "O5 | -0.69 1.33 2.48 | -0.01 -0.01 0.01 | 0.00 0.00 | -1.43 -1.43", "O6 | 0.69 -1.33 -2.48 | 0.01 0.01 -0.01 | 0.00 0.00 | -1.43 -1.43", "O7 | -0.22 -3.90 -0.12 | -0.01 -0.04 0.00 | 0.00 0.02 | -1.43 -1.43", "O8 | 0.22 3.90 0.12 | 0.01 0.04 0.00 | 0.00 0.02 | -1.43 -1.43", "O9 | -1.63 -0.87 -3.42 | -0.01 -0.01 -0.01 | 0.00 0.00 | -1.35 -1.35", "O10 | 1.63 0.87 3.42 | 0.01 0.01 0.01 | 0.00 0.00 | -1.35 -1.35", "O11 | 3.05 3.46 -0.78 | 0.00 0.00 0.00 | 0.00 0.00 | -1.36 -1.36", "O12 | -3.05 -3.46 0.78 | 0.00 0.00 0.00 | 0.00 0.00 | -1.36 -1.36", "O13 | 2.49 -4.32 -1.81 | -0.01 -0.02 0.01 | 0.00 0.00 | -1.36 -1.37", "O14 | -2.49 4.32 1.81 | 0.01 0.02 -0.01 | 0.00 0.00 | -1.36 -1.37"]}, "curves_in_HSE06": {"columns": "x | Q in u½Å | the cell's energy in eV above its own minimum, of v_O–v_O(-2) | of v_O–v_O(-3). Brackets mark a point that the curve leaves out, as one charge's electrons are changing their state there or before it, and a dash one that wasn't obtained.", "points": ["-3.33 | -5.35 | 2.522 | –", "-2.35 | -3.78 | 1.371 | –", "-1.51 | -2.43 | 0.592 | (1.089)", "-0.72 | -1.16 | 0.137 | (0.585)", "0.00 | 0.00 | 0.000 | 0.224", "0.25 | 0.40 | 0.017 | 0.129", "0.50 | 0.80 | 0.067 | 0.059", "0.75 | 1.20 | 0.151 | 0.015", "1.00 | 1.61 | 0.269 | 0.000", "1.77 | 2.84 | 0.848 | 0.147", "2.54 | 4.08 | 1.764 | 0.608", "3.32 | 5.33 | 3.027 | 1.405", "4.13 | 6.63 | 4.713 | 2.605"]}, "host_crystal": {"primitive_cell_Å": ["5.1136 0.0000 -0.0068", "0.0000 5.1816 0.0000", "-0.8647 0.0000 5.2237"], "supercell_matrix": [[-1, 2, -1], [1, 2, 1], [2, -1, -1]], "nearest_image_Å": 12.4, "means_over_directions_in_r²SCAN": {"optical_permittivity": 4.55, "static_permittivity": 17.6, "mean_longitudinal_optical_phonon_meV": 83}, "masses_of_one_band_and_valley_in_HSE06": {"electron": {"density_of_states": 1.6, "harmonic_mean": 1.3}, "hole": {"density_of_states": 3.1, "harmonic_mean": 2.7}}}, "notes_on_the_results": {"notes_with_values_in_HSE06_unless_they_name_another_method": ["In the search for starts v_O–v_O(-2) had another spin within 0.1 eV, so its spin is undecided.", "At its own structure v_O–v_O(-2) has a lower electronic state than the one whose values are given: by 0.04 eV in DD-r²SCAN (net spin 0 μB).", "At the other charge's structure v_O–v_O(-2) has a lower electronic state than the one whose values are given: by 0.09 eV in DD-r²SCAN (net spin 0 μB) and 0.06 eV in HISS (net spin 0 μB).", "In r²SCAN the level lies outside the gap, so one of the two charges would give up its carrier to a band."]}, "run_times": ["HSE06 relaxation and search for lower electronic states in our DFT code, 3 runs (142 atoms): 36 to 191 s each on one H100.", "HSE06 in our DFT code: both charges' relaxations, the points of both curves, and the searches for lower electronic states (142 atoms): 374 s on one H100.", "HSE06 relaxation of the perfect supercell, and band edges in the primitive cell, in our DFT code (144 atoms): 19 s on one H200.", "HSE06 electron–phonon couplings with the band edges in our DFT code (142 atoms): 201 s on one H100.", "DD-r²SCAN in our DFT code: both charges' relaxations, the points of both curves, and the searches for lower electronic states (142 atoms): 913 s on one H100.", "DD-r²SCAN relaxation of the perfect supercell, and band edges in the primitive cell, in our DFT code (144 atoms): 17 s on one H200.", "HISS in our DFT code: both charges' relaxations, the points of both curves, and the searches for lower electronic states (142 atoms): 461 s on one H100.", "HISS relaxation of the perfect supercell, and band edges in the primitive cell, in our DFT code (144 atoms): 49 s on one H200.", "r²SCAN in our DFT code: both charges' relaxations, the points of both curves, and the searches for lower electronic states (142 atoms): 2,842 s on 32 vCPUs (AMD EPYC 9755).", "r²SCAN relaxation of the perfect supercell, and band edges in the primitive cell, in our DFT code (144 atoms): 20 s on 32 vCPUs (AMD EPYC)."]}